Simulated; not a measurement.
{"formula": "Mg2VCl6", "space_group": "C2/m", "property": "effective masses", "method": {"name": "r²SCAN+U+rVV10 without spin–orbit coupling or phonons, as the bare bands' conductivity masses, averaged over each edge's carriers at 300 K", "program": "The DFT code and BoltzTraP2 26.3.1"}, "notes": ["A carrier's mass is the harmonic mean over directions.", "The distance to the next band is the least at one k-point, among the states within 0.1 eV of the edge.", "The moments are held in their order, which a real crystal may have lost at 300 K. Another order, even of nearly the same energy, can halve or double a heavy mass.", "Values are capped at 50 mₑ. A heavier mass is only rough, and the interpolation's noise can make it far too light.", "These masses can depend strongly on the U, and with the same U two codes differed by a quarter in one of our tests. Real carriers in such a crystal may hop as small polarons, which are left out.", "The remaining notes are on the crystal's structure and ground state.", "In our tests on five chlorides and bromides, the gap in r²SCAN with a U was up to 1.5 eV too narrow.", "r²SCAN+U+rVV10 can choose the wrong magnetic order, or give one to a crystal that really has none."], "caution": "Some of these results are doubtful; see the notes after them.", "structure": {"cell": {"a": 15.657, "b": 3.606, "c": 7.173, "beta": 102.47}, "sites": [["Mg", "4i", 0.3335, 0, 0.6668], ["V", "2a", 0, 0, 0], ["Cl", "4i", 0.1631, 0, 0.0911], ["Cl", "4i", 0.17, 0, 0.5753], ["Cl", "4i", 0.4967, 0, 0.7573]], "relaxed_in": "r²SCAN+U+rVV10 (U = 1 eV on V)", "starting_structure": "a calculated one from the Alexandria database"}, "values": {"electron_mass_mₑ": 6.1, "electron_masses_by_direction_mₑ": {"along b": 2.1, "at 21° from [101]": "over 50", "at 20° from [10−1]": "over 50"}, "electron_mass_within_layers_mₑ": 4.1, "electron_density_of_states_mass_mₑ": 14, "effective_density_of_conduction_states_at_300_K_per_cm3": 1.3e+21, "distance_to_the_next_conduction_band_of_its_spin_eV": 0.0, "hole_mass_mₑ": 20, "hole_masses_by_direction_mₑ": {"along b": 7.4, "at 2° from c": "over 50", "at 2° from the normal to the bc plane": "over 50"}, "hole_mass_within_layers_mₑ": 14, "hole_density_of_states_mass_mₑ": 18, "effective_density_of_valence_states_at_300_K_per_cm3": 2e+21, "distance_to_the_next_valence_band_of_its_spin_eV": 0.03}, "ground_state": {"method": "r²SCAN+U+rVV10", "program": "dft", "energy_above_hull_meV_per_atom": 0, "magnetic_order": "antiferromagnetic"}, "notes_on_the_results": {"notes": ["Electrons: 2.12 mₑ along b, 60 at 21° from [101] and 260 at 20° from [10−1], with a harmonic mean of 6.10. Within the layers the mass runs from 2.12 mₑ along b to 60 at 22° from [101], with a harmonic mean of 4.10, or 4.07 with the heavier counted as 50. Their density-of-states mass, with all bands and valleys, is 13.7 mₑ. At the edge's own wavevector, the next band of its spin lies 0.19 eV higher. Among the states within 0.1 eV of the edge, that vertical distance falls to zero.", "Holes: 7.44 mₑ along b, 110 at 2° from c and 170 at 2° from the normal to the bc plane, with a harmonic mean of 20.1. Within the layers the mass runs from 7.44 mₑ along b to 140 at 22° from [101], with a harmonic mean of 14.1, or 13.0 with the heavier counted as 50. Their density-of-states mass, with all bands and valleys, is 18.3 mₑ. At the edge's own wavevector, the next band of its spin lies 0.05 eV lower. Among the states within 0.1 eV of the edge, that vertical distance falls to about 0.03 eV.", "The magnetic cell is twice as large as the crystal's primitive cell. That folds the bands, so the next band can be the same one, brought from another wavevector.", "The interpolation failed our checks on a uniform k-mesh of 150 points, so these masses are from one of 420, with any finer points near the band edges."], "on_the_method": {"known_error": "We have no test on magnets or on bands as narrow as its electrons' and holes', whose masses depend strongly on the functional and the U, and whose real carriers often hop as small polarons."}}, "run_times": {"this_property": ["r²SCAN+U+rVV10 single point with band energies, 14 runs (18 atoms, 100 k-points, spin-polarised): from 25 s (bands at 2 k-points) to 2.1 min (bands at 402 k-points) on 16 vCPUs, summing to 18 min.", "BoltzTraP2, band interpolation and Boltzmann transport (18 atoms, 10 bands, 383 irreducible k-points): 7 s on 4 vCPUs (AMD EPYC).", "BoltzTraP2, band interpolation and Boltzmann transport (18 atoms, 10 bands, 1,752 irreducible k-points): 26 s on 32 vCPUs (Intel Xeon).", "Together these used 5.0 vCPU-hours."]}}